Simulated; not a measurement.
{"formula": "As1.917Ni0.083Se3", "space_group": "P2_1/c", "property": "random alloy", "of": {"alloy": "(As1-xNix)2Se3", "x": 0.042}, "method": {"name": "r²SCAN+rVV10 on a special quasirandom cell of 60 atoms, at 0 K and without the entropy of mixing; the gap is HSE06's without spin–orbit coupling, from that cell's highest filled level to its lowest empty one", "program": "The DFT code, and icet 4.0 for the arrangement", "known_error": "In our tests on 44 magnetic insulators of 3d metals, HSE06 missed the measured gap, mostly an edge of absorption, by 0.7 eV on average, and was usually too wide."}, "notes": ["The gap is that of one small arrangement, whose outermost levels may lie on a few atoms, so it can differ in a larger cell.", "In our tests two codes' mixing energies differed by up to 1.3 meV per atom, which here would be 0.08 eV in the interaction parameter.", "Without a U, r²SCAN's gap in a compound with moments on an open d shell can be several times too narrow, or missing.", "HSE06 can hold up the moments of an open d shell, and open a false gap in a compound that is really a metal, or make a real gap far too wide.", "The cell holds a single Ni atom, so it shows an isolated impurity and no clusters.", "The distances are means over each shared site's 3 nearest atoms.", "Ni could take 2 kinds of site, and which it prefers wasn't sought."], "caution": "Some of these results are doubtful; see the notes after them.", "values": {"band_gap_eV": 0.67, "mixing_energy_meV_per_atom": 20.0, "interaction_parameter_eV_per_shared_site": 1.253, "formation_energy_eV_per_atom": -0.122, "net_spin_moment_μB_per_atom": 0.02, "mean_sizes_of_spin_moments_in_atomic_spheres_μB": {"Ni": 0.84}, "density_g_per_cm3": 4.98, "volume_Å3_per_atom": 25.72, "volume_above_vegards_law_percent": -0.4, "mean_nearest_neighbour_distances_Å": {"As–Se": 2.43, "Ni–Se": 2.35}}, "structure": {"cell": {"a": 4.267, "b": 9.995, "c": 12.769, "beta": 109.15}, "sites": [[{"As": 0.958, "Ni": 0.042}, "4e", 0.1088, 0.1752, 0.4908], [{"As": 0.958, "Ni": 0.042}, "4e", 0.3713, 0.1997, 0.7655], ["Se", "4e", 0.1213, 0.6205, 0.5995], ["Se", "4e", 0.3232, 0.089, 0.3492], ["Se", "4e", 0.4343, 0.7018, 0.3758]], "relaxed_in": "r²SCAN+rVV10", "starting_structure": "one between the relaxed As2Se3 and Ni2Se3, both begun in the structure of As2Se3, which is a measured one from the Crystallography Open Database"}, "ground_state": {"method": "r²SCAN+rVV10", "program": "dft", "energy_above_hull_meV_per_atom": 25}, "notes_on_the_results": {"notes": ["Ni2Se3 relaxes far from this structure, into space group Pnnm, and the mixing energy and Vegard's law are taken from that form.", "Among measured and predicted phases the hull is of As2Se3 (P2_1/c), NiSe2 (Pa-3) and NiAsSe (P2_13), and lies 5 meV per atom below those end members.", "Neither end member was found to have moments, and the cell was started with parallel spins on Ni. Another cell, which was started without spin, gave a mixing energy of 28.7 meV per atom, at x = 0.0417. No other start was tried, so a lower state may exist.", "One atom has most of the cell's spin, so the net moment is an isolated impurity's, and tells of no order.", "The structure is the supercell's average, in As2Se3's symmetry, and the atoms lie up to 0.59 Å from its sites. A learned potential took the relaxation's first steps, and DFT finished it.", "The formation energy is relative to grey As, ferromagnetic fcc Ni and trigonal Se."]}, "run_times": {"this_property": ["r²SCAN+rVV10 single point (20 atoms, 20 k-points, spin-polarised): 17 s on 16 vCPUs (Intel Xeon).", "r²SCAN+rVV10 relaxation, 2 runs (20 atoms): 19 s (84 k-points, 2 steps) and 22 s (20 k-points, 9 steps) on 16 vCPUs.", "r²SCAN+rVV10 single point with band energies, 3 runs (20 atoms, 20 k-points): from 13 s (bands at 61 k-points) to 19 s (bands at 51 k-points) on 16 vCPUs, summing to 45 s.", "The learned potential PET-OMat, first guess at the structure, which DFT may not use (20 atoms): 12 s on 4 vCPUs (AMD EPYC).", "r²SCAN+rVV10 single point, 22 runs: from 9 s (20 atoms, 108 k-points, light settings) to 6.7 min (60 atoms, 60 k-points, spin-polarised) on 16 vCPUs, summing to 19 min.", "r²SCAN+rVV10 relaxation, 8 runs: from 20 s (20 atoms, 40 k-points, spin-polarised, 4 steps) to 8.5 min (60 atoms, 36 k-points, spin-polarised, 4 steps) on 16 vCPUs, summing to 19 min.", "r²SCAN+rVV10 single point with band energies, 3 runs: from 31 s (20 atoms, 126 k-points, bands at 138 k-points) to 20 min (60 atoms, 60 k-points, bands at 96 k-points, spin-polarised) on 16 vCPUs (AMD EPYC), summing to 31 min.", "The learned potential PET-OMat, relaxations of the shaken end members, with the choice of their supercell (60 atoms): 99 s on 4 vCPUs (AMD EPYC).", "icet and the learned potential PET-OMat, search for a special quasirandom structure, and its relaxation to start DFT from (60 atoms): 1.9 min on 4 vCPUs (AMD EPYC).", "r²SCAN+rVV10 relaxation, unconverged, 3 runs (60 atoms, 36 k-points, 6 steps): from 4.7 min to 11 min (spin-polarised) on 16 vCPUs (AMD EPYC), summing to 26 min.", "HSE06 single point with band energies, 2 runs (60 atoms, 4 k-points, bands at 2 k-points, spin-polarised): 4.5 to 4.8 min each on 32 vCPUs (AMD EPYC).", "PBEsol+U single point, 2 runs (60 atoms, 2 k-points, spin-polarised): 50 to 66 s each on 4 vCPUs (AMD EPYC).", "PBEsol+U search for the lowest filling of the orbitals (60 atoms, 2 k-points, spin-polarised, light settings): 4.9 min on 4 vCPUs (AMD EPYC).", "Together these used 32 vCPU-hours.", "Its runs, timed or not, include those on its pure end members."]}}